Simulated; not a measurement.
{"series": "Wet etching by H₂O₂, keeping its O–O bond, with 3 further water molecules: M(OH)₃–OM(OH)₃", "what_changes": "the element M", "about": "These values are gathered from the members' own records, and the series may have further members that aren't given here. A pair of members is compared in the methods that have both. The methods disagree on it if two put it in opposite orders, each by more than any stated margin, and it's otherwise too close to tell if one is within that margin. Signs are counted likewise. A percentage is null where the mean size is within the margin. Agreement between methods doesn't show that they're right.", "quantities": [{"quantity": "the free-energy barrier at 25 °C, in kJ/mol, as the largest rise from the separate reactants, their complex or an intermediate", "methods_and_checks": ["Each cluster is a free molecule, whose name gives the bond that breaks after a dash, or as atoms 1 and 2 of its SMILES, and one step's rate isn't a film's etch rate. The functionals' values are def2-TZVPD single points by PySCF 2.15.1, in SMD water unless another continuum is named, on B3LYP-D4's structures, which a learned potential proposed, and with B3LYP-D4's vibrations. Any CCSD(T) is Psi4 1.11's DLPNO, with MP2's correction to the basis limit and ωB97M-V's solvation. The separate reactants are the cluster alone, and the etchant with its waters, each at 1 mol/L but for water, which is pure. Every method's barrier is along the path whose top is the lowest found by ωB97M-V, though it may start from a minimum beside that path, and every method's highest free energy is on that same path, which needn't be the lowest by the other methods. These calculations missed their check against measurements. ωB97M-V's barriers are 13 kJ/mol (17%) off on average for molecules in water, and order 49 of 53 clearly different pairs rightly, but its differences are about as far off as the measured ones are large. Against films' etch rates it's 27 kJ/mol (30%) off for Si, Ge and their compounds, and 44 (54%) too low for metals' oxides. It orders only 24 of 35 clear pairs of films rightly, and wrongly makes nitride faster than silica in dilute HF, and Ge slower than Si in H₂O₂.", {"for": ["Sn(OH)₃–OSn(OH)₃", "Ti(OH)₃–OTi(OH)₃", "Zr(OH)₃–OZr(OH)₃", "Hf(OH)₃–OHf(OH)₃"], "about": "A metal starts with at most four neighbours here, fewer than it has in many solids, and so may react far more easily than its film. Its levels include its uptake of water, which is taken to be fast, so they aren't like for like with a nonmetal's. It can take up only the case's own few waters, which it shares with any second metal, so it may still have too few."}], "members": [{"member": "Si(OH)₃–OSi(OH)₃", "note": "Associative.", "ωB97M-V": 75.2, "PBE0-D3(BJ)": 76.8, "r²SCAN-D4": 68.7, "LC-ωPBE-D3(BJ)": 80.9, "ωB97M-V in C-PCM": 77.0}, {"member": "Ge(OH)₃–OGe(OH)₃", "note": "Associative.", "ωB97M-V": 47.1, "PBE0-D3(BJ)": 47.7, "r²SCAN-D4": 34.8, "LC-ωPBE-D3(BJ)": 53.9, "ωB97M-V in C-PCM": 47.7}, {"member": "Sn(OH)₃–OSn(OH)₃", "note": "Binding first.", "ωB97M-V": 41.2, "PBE0-D3(BJ)": 37.6, "r²SCAN-D4": 39.8, "LC-ωPBE-D3(BJ)": 41.9, "ωB97M-V in C-PCM": 40.6}, {"member": "Ti(OH)₃–OTi(OH)₃", "note": "Binding first.", "ωB97M-V": 47.0, "r²SCAN-D4": 49.0, "LC-ωPBE-D3(BJ)": 43.7, "ωB97M-V in C-PCM": 47.4}, {"member": "Zr(OH)₃–OZr(OH)₃", "note": "Binding first.", "ωB97M-V": 53.8, "PBE0-D3(BJ)": 47.6, "r²SCAN-D4": 48.7, "LC-ωPBE-D3(BJ)": 53.6, "ωB97M-V in C-PCM": 55.0}, {"member": "Hf(OH)₃–OHf(OH)₃", "note": "Binding first.", "ωB97M-V": 59.3, "PBE0-D3(BJ)": 47.0, "r²SCAN-D4": 50.5, "LC-ωPBE-D3(BJ)": 57.4, "ωB97M-V in C-PCM": 71.6}]}, {"quantity": "the path's highest free energy above the separate reactants at 25 °C, in kJ/mol", "methods_and_checks": ["Each cluster is a free molecule, whose name gives the bond that breaks after a dash, or as atoms 1 and 2 of its SMILES, and one step's rate isn't a film's etch rate. The functionals' values are def2-TZVPD single points by PySCF 2.15.1, in SMD water unless another continuum is named, on B3LYP-D4's structures, which a learned potential proposed, and with B3LYP-D4's vibrations. Any CCSD(T) is Psi4 1.11's DLPNO, with MP2's correction to the basis limit and ωB97M-V's solvation. The separate reactants are the cluster alone, and the etchant with its waters, each at 1 mol/L but for water, which is pure. Every method's barrier is along the path whose top is the lowest found by ωB97M-V, though it may start from a minimum beside that path, and every method's highest free energy is on that same path, which needn't be the lowest by the other methods. These calculations missed their check against measurements. ωB97M-V's barriers are 13 kJ/mol (17%) off on average for molecules in water, and order 49 of 53 clearly different pairs rightly, but its differences are about as far off as the measured ones are large. Against films' etch rates it's 27 kJ/mol (30%) off for Si, Ge and their compounds, and 44 (54%) too low for metals' oxides. It orders only 24 of 35 clear pairs of films rightly, and wrongly makes nitride faster than silica in dilute HF, and Ge slower than Si in H₂O₂.", {"for": ["Sn(OH)₃–OSn(OH)₃", "Ti(OH)₃–OTi(OH)₃", "Zr(OH)₃–OZr(OH)₃", "Hf(OH)₃–OHf(OH)₃"], "about": "A metal starts with at most four neighbours here, fewer than it has in many solids, and so may react far more easily than its film. Its levels include its uptake of water, which is taken to be fast, so they aren't like for like with a nonmetal's. It can take up only the case's own few waters, which it shares with any second metal, so it may still have too few."}], "members": [{"member": "Si(OH)₃–OSi(OH)₃", "ωB97M-V": 75.2, "PBE0-D3(BJ)": 76.8, "r²SCAN-D4": 68.7, "LC-ωPBE-D3(BJ)": 80.9, "ωB97M-V in C-PCM": 77.0}, {"member": "Ge(OH)₃–OGe(OH)₃", "ωB97M-V": 47.1, "PBE0-D3(BJ)": 47.7, "r²SCAN-D4": 34.8, "LC-ωPBE-D3(BJ)": 53.9, "ωB97M-V in C-PCM": 47.7}, {"member": "Sn(OH)₃–OSn(OH)₃", "ωB97M-V": -38.5, "PBE0-D3(BJ)": -26.0, "r²SCAN-D4": -57.7, "LC-ωPBE-D3(BJ)": -32.9, "ωB97M-V in C-PCM": -48.2}, {"member": "Ti(OH)₃–OTi(OH)₃", "ωB97M-V": 10.7, "r²SCAN-D4": -1.9, "LC-ωPBE-D3(BJ)": 15.8, "ωB97M-V in C-PCM": 7.7}, {"member": "Zr(OH)₃–OZr(OH)₃", "ωB97M-V": -50.9, "PBE0-D3(BJ)": -26.8, "r²SCAN-D4": -53.2, "LC-ωPBE-D3(BJ)": -43.8, "ωB97M-V in C-PCM": -90.5}, {"member": "Hf(OH)₃–OHf(OH)₃", "ωB97M-V": -62.9, "PBE0-D3(BJ)": -43.1, "r²SCAN-D4": -71.4, "LC-ωPBE-D3(BJ)": -57.0, "ωB97M-V in C-PCM": -95.3}]}, {"quantity": "the free energy of the whole reaction with the neutral reagent, between separate molecules with no explicit water at 25 °C, in kJ/mol", "methods_and_checks": ["Each cluster is a free molecule, whose name gives the bond that breaks after a dash, or as atoms 1 and 2 of its SMILES, and one step's rate isn't a film's etch rate. The functionals' values are def2-TZVPD single points by PySCF 2.15.1, in SMD water unless another continuum is named, on B3LYP-D4's structures, which a learned potential proposed, and with B3LYP-D4's vibrations. Any CCSD(T) is Psi4 1.11's DLPNO, with MP2's correction to the basis limit and ωB97M-V's solvation. The separate reactants are the cluster alone, and the etchant with its waters, each at 1 mol/L but for water, which is pure.", "Against eight measured equilibria, ωB97M-V's net reactions are 28 kJ/mol (109%) too favourable for the four in which HF replaces a borate's OH, and 6 (47%) off on average for the rest."], "members": [{"member": "Si(OH)₃–OSi(OH)₃", "ωB97M-V": 23.8, "PBE0-D3(BJ)": 25.3, "r²SCAN-D4": 21.1, "LC-ωPBE-D3(BJ)": 28.0, "CCSD(T)": 24.5, "ωB97M-V in C-PCM": 23.8}, {"member": "Ge(OH)₃–OGe(OH)₃", "ωB97M-V": 13.9, "PBE0-D3(BJ)": 15.0, "r²SCAN-D4": 10.6, "LC-ωPBE-D3(BJ)": 16.6, "CCSD(T)": 13.1, "ωB97M-V in C-PCM": 16.8}, {"member": "Sn(OH)₃–OSn(OH)₃", "ωB97M-V": 8.7, "PBE0-D3(BJ)": 9.1, "r²SCAN-D4": 5.0, "LC-ωPBE-D3(BJ)": 11.4, "CCSD(T)": 12.4, "ωB97M-V in C-PCM": 11.3}, {"member": "Ti(OH)₃–OTi(OH)₃", "ωB97M-V": 9.8, "PBE0-D3(BJ)": 14.6, "r²SCAN-D4": 4.4, "LC-ωPBE-D3(BJ)": 14.7, "CCSD(T)": 18.4, "ωB97M-V in C-PCM": 8.1}, {"member": "Zr(OH)₃–OZr(OH)₃", "ωB97M-V": 1.4, "PBE0-D3(BJ)": 6.0, "r²SCAN-D4": -2.0, "LC-ωPBE-D3(BJ)": 5.1, "CCSD(T)": 5.0, "ωB97M-V in C-PCM": -3.9}, {"member": "Hf(OH)₃–OHf(OH)₃", "ωB97M-V": 2.9, "PBE0-D3(BJ)": 7.6, "r²SCAN-D4": -0.2, "LC-ωPBE-D3(BJ)": 6.7, "CCSD(T)": 5.5, "ωB97M-V in C-PCM": -2.2}], "agreement": {"margin": 4.0, "all methods": {"on_each_member's_sign": {"agree": 4, "disagree": 0, "too_close_to_tell": 2}, "on_each_pair's_order": {"agree": 9, "disagree": 1, "too_close_to_tell": 5}}, "PBE0-D3(BJ) against ωB97M-V": {"on_each_member's_sign": {"agree": 4, "disagree": 0, "too_close_to_tell": 2}, "on_each_pair's_order": {"agree": 10, "disagree": 0, "too_close_to_tell": 5}, "mean_difference": 2.85, "mean_absolute_difference_as_percent_of_the_mean_size": 28.3, "mean_absolute_difference_in_changes_between_members_as_percent_of_their_mean_size": 24.6}, "r²SCAN-D4 against ωB97M-V": {"on_each_member's_sign": {"agree": 4, "disagree": 0, "too_close_to_tell": 2}, "on_each_pair's_order": {"agree": 13, "disagree": 0, "too_close_to_tell": 2}, "mean_difference": -3.6, "mean_absolute_difference_as_percent_of_the_mean_size": 35.7, "mean_absolute_difference_in_changes_between_members_as_percent_of_their_mean_size": 10.5}, "LC-ωPBE-D3(BJ) against ωB97M-V": {"on_each_member's_sign": {"agree": 4, "disagree": 0, "too_close_to_tell": 2}, "on_each_pair's_order": {"agree": 12, "disagree": 0, "too_close_to_tell": 3}, "mean_difference": 3.67, "mean_absolute_difference_as_percent_of_the_mean_size": 36.4, "mean_absolute_difference_in_changes_between_members_as_percent_of_their_mean_size": 10.7}, "CCSD(T) against ωB97M-V": {"on_each_member's_sign": {"agree": 4, "disagree": 0, "too_close_to_tell": 2}, "on_each_pair's_order": {"agree": 11, "disagree": 1, "too_close_to_tell": 3}, "mean_difference": 3.07, "mean_absolute_difference_as_percent_of_the_mean_size": 33.1, "mean_absolute_difference_in_changes_between_members_as_percent_of_their_mean_size": 39.0}, "ωB97M-V in C-PCM against ωB97M-V": {"on_each_member's_sign": {"agree": 4, "disagree": 0, "too_close_to_tell": 2}, "on_each_pair's_order": {"agree": 13, "disagree": 0, "too_close_to_tell": 2}, "mean_difference": -1.1, "mean_absolute_difference_as_percent_of_the_mean_size": 29.1, "mean_absolute_difference_in_changes_between_members_as_percent_of_their_mean_size": 45.0}}}]}